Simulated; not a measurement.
{"formula": "SrCa5O6", "space_group": "C2/m", "property": "surface energy and band edges", "of": {"face": "(1 3 1)", "termination": "SrCa5O6, with SrCa5O6 at 2.43 Å beneath it as cut"}, "method": {"name": "r²SCAN on a slab, with HSE06 for the band edges that are marked so", "program": "dft", "known_error": "In our tests on ten faces, ionisation energies were on average 0.4 eV off in HSE06 and 0.8 in r²SCAN, and up to 1.1 and 1.7 too low (MgO), and seven faces' affinities 0.3 and 0.4 eV off on average, and up to 0.9 and 1.2; the surface energy is untested."}, "notes": ["The band edges are the crystal's own, and leave out the face's states in the gap.", "The cut breaks 14.1 Ca–O (2.35 to 2.45 Å) and 2.8 Sr–O (2.49 Å) bonds per nm², for the two new faces together.", "The slab is bare and stoichiometric. A learned potential (PET-OMat) chose its cut and starting positions, from which r²SCAN relaxed it, with its middle held. A reconstruction may have been missed.", "The remaining notes are on the crystal's structure and ground state.", "The gap in r²SCAN is typically 20 to 30% too narrow, by our tests."], "caution": "Some of these results are doubtful; see the notes after them.", "values": {"surface_energy_J_per_m2": 0.74, "ionisation_energy_eV": 4.25, "electron_affinity_eV": 0.15, "ionisation_energy_hse06_eV": 4.87, "electron_affinity_hse06_eV": -0.32, "gap_at_face_eV": 3.36, "filled_surface_states_above_valence_top_eV": 0.14, "empty_surface_states_below_conduction_bottom_eV": 0.6, "tensile_surface_stress_averaged_over_directions_N_per_m": 2.0, "outer_atoms_move_out_from_slab_middle_A": {"O": -0.06, "Ca": -0.06, "Sr": 0.13}}, "structure": {"cell": {"a": 5.954, "b": 10.314, "c": 5.949, "beta": 109.48}, "sites": [["Sr", "2a", 0, 0, 0], ["Ca", "2d", 0, 0.5, 0.5], ["Ca", "4g", 0, 0.3334, 0], ["Ca", "4h", 0, 0.1683, 0.5], ["O", "4i", 0.2582, 0, 0.7435], ["O", "8j", 0.2433, 0.3281, 0.7462]], "relaxed_in": "r²SCAN", "starting_structure": "a calculated one from the Alexandria database", "slab": {"atoms": 96, "thickness_A": 19.4, "surface_cell": {"a": 7.68, "b": 9.72, "gamma": 71.6}}}, "ground_state": {"method": "r²SCAN", "program": "dft", "energy_above_hull_meV_per_atom": 19, "magnetic_order": "none"}, "notes_on_the_results": {"notes": ["The lowest of the face's empty states lies only 0.75 eV under the vacuum level, and so may reach well outside the face."]}, "run_times": {"this_property": ["The learned potential PET-OMat, first guess at the structure, which DFT may not use (12 atoms): 18 s on 4 vCPUs (AMD EPYC).", "The learned potential PET-OMat, screening and relaxations of candidate slabs, 3 runs (at most 128 atoms): from 33 s (1 face) to 4.5 min (17 faces) on 16 vCPUs (AMD EPYC), summing to 5.7 min.", "r²SCAN relaxation in a fixed cell, 8 runs (6 k-points, cell with vacuum): from 22 s (72 atoms, 4 steps) to 52 s (72 atoms, 5 steps) on 16 vCPUs (AMD EPYC), summing to 4.4 min.", "r²SCAN single point, 13 runs (cell with vacuum): from 15 s (60 atoms, 4 k-points) to 78 s (72 atoms, 12 k-points) on 16 vCPUs (AMD EPYC), summing to 8.4 min.", "r²SCAN single point, 3 runs (12 atoms): from 9 s (60 k-points) to 14 s (96 k-points) on 4 vCPUs (AMD EPYC), summing to 35 s.", "r²SCAN single point with band energies, 4 runs (cell with vacuum): from 96 s to 2.8 min (both of those: 72 atoms, 12 k-points, bands at 22 k-points) on 16 vCPUs (AMD EPYC), summing to 8.0 min.", "r²SCAN single point with band energies (12 atoms, 36 k-points, bands at 1 k-point): 8 s on 4 vCPUs (AMD EPYC).", "HSE06 single point with band energies (12 atoms, 36 k-points, bands at 1 k-point): 15 s on 16 vCPUs (AMD EPYC).", "HSE06 single point, 4 runs (cell with vacuum): from 12 min (48 atoms, 6 k-points) to 66 min (60 atoms, 4 k-points) on 16 vCPUs (AMD EPYC), summing to 2.4 h.", "Together these used 46 vCPU-hours.", "These runs were for 4 cuts of its faces together."]}}